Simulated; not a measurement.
{"film": "amorphous In₂O₃", "defect": "an oxygen vacancy", "method": "Plane-wave PAW DFT in VASP 6.6.1, with the potentials In_d, Ga_d_GW, Zn, O and H, at 450 eV, in a periodic amorphous cell of about 72 metal atoms, made self-consistent at the one k-point (¼, ¼, ¼). Each run begins with a rough one in PBEsol, which in a charged cell gives a BRMIX warning, as it starts from neutral atoms. Every run is a single point at a structure that r²SCAN relaxed in our DFT code, in a cell that a learned potential had quenched. A defect's structure is a minimum from a search about one site. It needn't be the lowest there, nor its charge the stable one. The cell has one defect for about 100 O, and a uniform background cancels any charge. Its O are matched to the perfect film's by the least movement, which also names any vacant site, and a distance from the defect is from the nearest of that site and its H. The O K edge is the absorption of X-rays by one O's 1s electron, in the dipole approximation, as the mean of three polarisations. The cell is made self-consistent, without spin, with a whole 1s electron or half of one taken from that O and from the cell, in the meta-GGA r²SCAN or LAK. With that density held, the empty levels are found at four special k-points. A line's energy is its level, plus the cost in total energy of the whole hole in the same functional, plus one constant for each method, which puts crystalline ZnO's highest peak at 537.6 eV, the median of seven published spectra, which span 1.1 eV. Lines are Gaussians, 1 eV wide at half height, and there are no vibrations or excitations of a second electron. Everything is for 528 to 548 eV. The edge is where the cross-section first reaches 0.25 Mb, the mean energy is weighted by it, and a peak is a maximum that stands out by 3% of the highest. An initial-state shift is the depth of r²SCAN's 1s level with no hole, less the mean in the perfect cell. For that, the levels of the half of the atoms that lie furthest from the defect are aligned with the perfect cell's. The O is the hydroxyl's, or at a vacancy the one within 4 Å whose level the vacancy changes most, up or down. It's compared with the O at the same site of the perfect film. A film's spectrum would be the mean over all its O. The initial-state shifts aren't corrected for the charged defect's periodic images or background. In, Ga and Zn count as bonded to O within 2.65, 2.35 and 2.5 Å, and to H within 2.45, 2.2 and 2.25, and H to O within 1.3.", "film's_making": "The film is modelled by 7 cubic, periodic and stoichiometric cells of 180 atoms, with no surface and no hydrogen of their own. A learned potential cooled each from a melt, at 30 K/ps from 1,900 to 700 K, at no pressure. Most compositions were cooled more slowly, but those like this one then tend to crystallise. 5 more of this film's cells were dropped for beginning to crystallise. r²SCAN relaxed the cells to zero pressure, though a cube keeps a shear stress of about 1 GPa, and aged them: it put a vacancy (neutral, and +2) or a proton at each O, or a hydride beside each metal atom, relaxed, undid that and relaxed again, and kept any form that was over 0.04 eV lower with no O–O or metal–metal bond. A wider search can still find lower ones. A sputtered or ALD film isn't made so, and its structure may differ.", "known_errors": "At three sites in r²SCAN with a whole hole, a 3×3×3 mesh in place of the four k-points changed the cross-section by 1% on average, and moved the edge and peaks by at most 0.1 eV, though a faint peak can come or go. No larger cell was tried, and no second code has repeated a spectrum.", "lab_check": "Six measured peaks of crystalline β-Ga₂O₃, In₂O₃ and Mg(OH)₂ were compared with our nearest ones. On the scale that we had fixed beforehand, from the highest peaks of ZnO and MgO, r²SCAN's with a whole hole were 1.0 eV off on average, or 30% of the peaks' spacing, which misses our bar of 15%. That matched different peaks of MgO, so after seeing the spectra we set the scale here on ZnO alone. On it the miss is 0.5 eV (15%) with a whole hole in either functional, which is no fresh test. Half a hole does as well on the oxides, but gives no separate first peak in the hydroxide. The heights weren't checked, and we found no measured spectrum of a film like these or of a defect.", "series": "O K edges: oxygen vacancies in amorphous In₂O₃", "cell": {"name": "cell 4, site 143", "atoms_with_no_defect": "In72 O108", "side_Å": 13.44, "film's_density_g/cm³": 6.77}, "charge": "+2", "metals_about_the_vacant_site_in_the_perfect_film": "In3", "atoms_within_4_Å_of_the_defect_or_described_below,_by_their_numbers_in_this_cell,_xyz_in_Å": "the vacant site: 0.00 0.00 0.00; O 85: -1.09 -1.38 -1.75; In 29: -0.01 -2.26 1.12; In 24: -0.73 0.53 -2.54; O 129: -0.78 -0.83 2.50; O 178: 2.01 -1.34 1.35; In 32: 2.67 0.61 0.71; In 67: -2.15 0.58 1.93; O 143: 1.50 1.50 2.15; O 161: -1.51 2.42 1.08; O 74: -2.46 1.37 -1.62; O 81: 2.41 1.81 -1.28; O 160: 1.08 -0.33 -3.13; O 156: -3.44 -0.16 0.52; O 139: -1.82 -3.05 0.31; In 31: 0.42 3.17 1.74; In 57: -3.13 -1.66 -0.94; O 83: 3.52 -0.61 -0.84; In 60: -1.72 3.17 -0.91; O 119: 1.26 -3.58 -0.07; O 122: -0.43 2.73 -2.73; In 69: 0.28 -2.31 -3.20; O 112: 0.15 3.96 -0.29", "O": "atom 85", "is": "the most changed O within 4 Å", "neighbours_(and_how_many_O_each_metal_has)": "In at 2.10 Å (5 O), In at 2.21 Å (6 O), In at 2.21 Å (6 O)", "from_the_defect_Å": 2.48, "in_the_perfect_film": "In at 2.10 Å (6 O), In at 2.19 Å (6 O), In at 2.19 Å (6 O)", "moved_from_there_Å": 0.58, "initial-state_shift_in_r²SCAN_eV": -0.3, "of_which_the_change_from_the_perfect_film_eV": 0.46, "absorption_in_the_perfect_film": {"cross-section_in_Mb_at_every_0.5_eV_from_528_eV": {"r²SCAN, whole hole": "0.00 0.00 0.00 0.02 0.05 0.13 0.23 0.40 0.61 0.85 0.98 0.77 0.53 0.53 0.64 0.60 0.54 0.56 0.63 0.72 0.79 0.83 0.83 0.70 0.54 0.46 0.39 0.34 0.35 0.33 0.31 0.35 0.37 0.34 0.31 0.32 0.36 0.41 0.44 0.41 0.37", "r²SCAN, half a hole": "0.00 0.01 0.02 0.06 0.12 0.19 0.28 0.40 0.56 0.86 1.07 0.88 0.62 0.64 0.72 0.68 0.63 0.64 0.71 0.79 0.88 1.01 1.08 0.95 0.76 0.60 0.50 0.48 0.43 0.37 0.38 0.41 0.40 0.36 0.35 0.38 0.44 0.49 0.47 0.43 0.43", "LAK, whole hole": "0.00 0.00 0.00 0.02 0.06 0.13 0.23 0.39 0.58 0.84 0.97 0.76 0.53 0.53 0.62 0.57 0.52 0.55 0.60 0.68 0.74 0.79 0.81 0.68 0.54 0.47 0.40 0.34 0.34 0.32 0.31 0.34 0.37 0.34 0.32 0.33 0.36 0.40 0.43 0.40 0.36"}, "peaks_in_eV_(and_Mb)": {"r²SCAN, whole hole": "532.9 (0.98), 535.1 (0.65), 538.8 (0.85), 543.9 (0.37), 547.0 (0.44)", "r²SCAN, half a hole": "533.0 (1.07), 535.0 (0.72), 538.9 (1.08), 543.6 (0.41), 546.6 (0.49)", "LAK, whole hole": "532.9 (0.97), 535.1 (0.63), 538.8 (0.81), 543.9 (0.37), 547.0 (0.43)"}, "edge_eV": {"r²SCAN, whole hole": 531.06, "r²SCAN, half a hole": 530.85, "LAK, whole hole": 531.07}, "mean_energy_eV": {"r²SCAN, whole hole": 538.32, "r²SCAN, half a hole": 538.39, "LAK, whole hole": 538.33}}, "absorption_with_the_defect": {"cross-section_in_Mb_at_every_0.5_eV_from_528_eV": {"r²SCAN, whole hole": "0.00 0.00 0.00 0.02 0.08 0.21 0.38 0.55 0.70 0.80 0.91 0.86 0.69 0.55 0.48 0.47 0.45 0.48 0.57 0.67 0.76 0.78 0.71 0.56 0.45 0.38 0.36 0.39 0.41 0.40 0.41 0.40 0.38 0.37 0.35 0.32 0.32 0.33 0.35 0.36 0.37", "r²SCAN, half a hole": "0.00 0.00 0.02 0.07 0.17 0.29 0.45 0.61 0.69 0.84 1.01 0.99 0.82 0.67 0.62 0.59 0.56 0.58 0.64 0.76 0.89 0.97 0.89 0.72 0.56 0.46 0.47 0.49 0.47 0.48 0.49 0.46 0.45 0.43 0.39 0.36 0.36 0.39 0.39 0.40 0.42", "LAK, whole hole": "0.00 0.00 0.01 0.03 0.11 0.25 0.40 0.54 0.65 0.75 0.88 0.87 0.71 0.57 0.49 0.45 0.43 0.46 0.54 0.64 0.71 0.73 0.68 0.54 0.44 0.38 0.37 0.41 0.42 0.40 0.39 0.39 0.38 0.36 0.34 0.31 0.31 0.32 0.35 0.35 0.36"}, "peaks_in_eV_(and_Mb)": {"r²SCAN, whole hole": "533.1 (0.92), 538.3 (0.78), 543.1 (0.41)", "r²SCAN, half a hole": "533.2 (1.03), 538.5 (0.97), 541.4 (0.49)", "LAK, whole hole": "533.2 (0.90), 538.4 (0.73), 541.8 (0.42)"}, "edge_eV": {"r²SCAN, whole hole": 530.61, "r²SCAN, half a hole": 530.34, "LAK, whole hole": 530.49}, "mean_energy_eV": {"r²SCAN, whole hole": 538.1, "r²SCAN, half a hole": 538.08, "LAK, whole hole": 538.06}}, "change_from_the_perfect_film_eV": {"edge": {"r²SCAN, whole hole": -0.45, "r²SCAN, half a hole": -0.51, "LAK, whole hole": -0.58}, "mean energy": {"r²SCAN, whole hole": -0.21, "r²SCAN, half a hole": -0.3, "LAK, whole hole": -0.27}}, "run_times": ["r²SCAN ground state, with core levels and field gradients, in VASP, 2 runs (179 to 180 atoms): 641 to 721 s each on 16 vCPUs (AMD EPYC).", "r²SCAN single point with a core hole, and its absorption at that density, in VASP, 2 runs (179 to 180 atoms): 2,064 to 2,299 s each on 16 vCPUs (Intel Xeon).", "r²SCAN single point with half a core hole, and its absorption at that density, in VASP, 2 runs (179 to 180 atoms): 2,104 to 2,628 s each on 16 vCPUs (AMD EPYC, Intel Xeon).", "LAK single point with a core hole, and its absorption at that density, in VASP, 2 runs (179 to 180 atoms): 1,604 to 2,682 s each on 16 vCPUs (AMD EPYC, Intel Xeon).", "LAK ground state, with core levels and field gradients, in VASP, 2 runs (179 to 180 atoms): 663 to 908 s each on 16 vCPUs (AMD EPYC, Intel Xeon)."]}